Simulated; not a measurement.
{"series": "Exchange of hydroxide, oxide or water for HSO₄⁻, and a proton, to give Hf(IV) with n × sulfate, at a net charge of 0", "what_changes": "the number of ligands, n", "about": "These values are gathered from the members' own records, and the series may have further members that aren't given here. A pair of members is compared in the methods that have both. The methods disagree on it if two put it in opposite orders, each by more than any stated margin, and it's otherwise too close to tell if one is within that margin. Signs are counted likewise. A percentage is null where the mean size is within the margin. Agreement between methods doesn't show that they're right.", "quantities": [{"quantity": "log₁₀ K of exchange, with 12 outer waters", "methods_and_checks": ["Single points in def2-TZVPD and SMD water, with any CCSD(T) in a local approximation (DLPNO) and near its basis limit, on B3LYP-D4's structures and vibrations of the lowest forms that a learned potential proposed, at 25 °C. Any CCSD(T) has ωB97M-V's outer waters. All methods share their arrangements, which scatter by about 6 kJ/mol a solute, so small differences between members may be chance. We found too few measured constants of this sort to check it. As a rough guide, this is the check of our binding constants. Against 553 binding constants that were measured, or follow from measured constants, ωB97M-V's values with 12 outer waters were 2.5 powers of ten off on average (50% of their mean size), with a mean error of +1.8."], "members": [{"member": "n = 1", "note": "[Hf(OH)₄(H₂O)₂] + HSO₄⁻ + H⁺ ⇌ [Hf(SO₄)(OH)₂(H₂O)₃] + H₂O.", "ωB97M-V": 11.2, "PBE0-D3(BJ)": 10.5, "r²SCAN-D4": 8.6, "CCSD(T)": 11.4}, {"member": "n = 2", "note": "[Hf(SO₄)(OH)₂(H₂O)₃] + HSO₄⁻ + H⁺ ⇌ [Hf(SO₄)₂(H₂O)₄] + H₂O.", "ωB97M-V": 11.5, "PBE0-D3(BJ)": 8.7, "r²SCAN-D4": 9.2}], "agreement": {"margin": 0.5, "all methods": {"on_each_member's_sign": {"agree": 2, "disagree": 0}, "on_each_pair's_order": {"agree": 0, "disagree": 1}}, "PBE0-D3(BJ) against ωB97M-V": {"on_each_member's_sign": {"agree": 2, "disagree": 0}, "on_each_pair's_order": {"agree": 0, "disagree": 0, "too_close_to_tell": 1}, "mean_difference": -1.75, "mean_absolute_difference_as_percent_of_the_mean_size": 15.4, "mean_absolute_difference_in_changes_between_members_as_percent_of_their_mean_size": null}, "r²SCAN-D4 against ωB97M-V": {"on_each_member's_sign": {"agree": 2, "disagree": 0}, "on_each_pair's_order": {"agree": 0, "disagree": 0, "too_close_to_tell": 1}, "mean_difference": -2.45, "mean_absolute_difference_as_percent_of_the_mean_size": 21.6, "mean_absolute_difference_in_changes_between_members_as_percent_of_their_mean_size": null}}}, {"quantity": "log₁₀ K of exchange, with no outer waters", "methods_and_checks": ["Single points in def2-TZVPD and SMD water, with any CCSD(T) in a local approximation (DLPNO) and near its basis limit, on B3LYP-D4's structures and vibrations of the lowest forms that a learned potential proposed, at 25 °C. Each species' form was chosen by ωB97M-V, allowing for outer waters, and so needn't be its lowest without them, or in another method. We found too few measured constants of this sort to check it. As a rough guide, this is the check of our binding constants. Against 553 binding constants that were measured, or follow from measured constants, ωB97M-V's values with no outer waters were 9.3 powers of ten off on average (185% of their mean size), with a mean error of +9.3."], "members": [{"member": "n = 1", "note": "[Hf(OH)₄(H₂O)₂] + HSO₄⁻ + H⁺ ⇌ [Hf(SO₄)(OH)₂(H₂O)₃] + H₂O.", "ωB97M-V": 9.2, "PBE0-D3(BJ)": 12.3, "r²SCAN-D4": 10.7, "LC-ωPBE-D3(BJ)": 12.5, "CCSD(T)": 11.1}, {"member": "n = 2", "note": "[Hf(SO₄)(OH)₂(H₂O)₃] + HSO₄⁻ + H⁺ ⇌ [Hf(SO₄)₂(H₂O)₄] + H₂O.", "ωB97M-V": 6.0, "PBE0-D3(BJ)": 6.2, "r²SCAN-D4": 6.4, "LC-ωPBE-D3(BJ)": 8.0}], "agreement": {"margin": 0.5, "all methods": {"on_each_member's_sign": {"agree": 2, "disagree": 0}, "on_each_pair's_order": {"agree": 1, "disagree": 0}}, "PBE0-D3(BJ) against ωB97M-V": {"on_each_member's_sign": {"agree": 2, "disagree": 0}, "on_each_pair's_order": {"agree": 1, "disagree": 0}, "mean_difference": 1.65, "mean_absolute_difference_as_percent_of_the_mean_size": 21.7, "mean_absolute_difference_in_changes_between_members_as_percent_of_their_mean_size": 90.6}, "r²SCAN-D4 against ωB97M-V": {"on_each_member's_sign": {"agree": 2, "disagree": 0}, "on_each_pair's_order": {"agree": 1, "disagree": 0}, "mean_difference": 0.95, "mean_absolute_difference_as_percent_of_the_mean_size": 12.5, "mean_absolute_difference_in_changes_between_members_as_percent_of_their_mean_size": 34.4}, "LC-ωPBE-D3(BJ) against ωB97M-V": {"on_each_member's_sign": {"agree": 2, "disagree": 0}, "on_each_pair's_order": {"agree": 1, "disagree": 0}, "mean_difference": 2.65, "mean_absolute_difference_as_percent_of_the_mean_size": 34.9, "mean_absolute_difference_in_changes_between_members_as_percent_of_their_mean_size": 40.6}}}, {"quantity": "the product's shortest bond from the centre to that ligand, in Å", "methods_and_checks": ["B3LYP-D4 in C-PCM water, with no outer waters. Each species' form was chosen by ωB97M-V, allowing for outer waters, and so needn't be its lowest without them, or in another method."], "members": [{"member": "n = 1", "note": "In [Hf(SO₄)(OH)₂(H₂O)₃].", "B3LYP-D4": 2.12}, {"member": "n = 2", "note": "In [Hf(SO₄)₂(H₂O)₄].", "B3LYP-D4": 2.167}]}]}